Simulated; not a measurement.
{"material": "Sr(111) on SrHfO₃(001) (orthorhombic perovskite structure)", "family": "metal films on oxides and halides", "design": {"metal": "Sr(111)", "substrate": "SrHfO3(001)"}, "interface": "Sr(111) on SrHfO₃(001) (orthorhombic perovskite structure)", "metal_structure": "fcc", "model": "A clean film on a clean face, at 0 K. It is strained to a common cell with at least six of its atoms to a layer, and never to a smaller one or a multiple of that, even where the two lattices match, so it usually meets the face at many different sites. The work of adhesion is the work to part them, or twice the metal's surface energy if that is less. The contact angle follows from it by the Young–Dupré equation.", "method": "r²SCAN+rVV10 with PAW at 450 eV, in the DFT code. The learned potential PET-MAD searched for the face's reconstruction and the film's placing, and DFT relaxed the lowest that it found, with the ceramic's lower half held and the film's outer layers rigid. There is no dipole correction. Each material's crystal and surface energy, and an insulator's band edges, were calculated once beforehand, and aren't among this design's timed runs.", "check_against_measurements": {"summary": "The work of adhesion was compared with published wetting, mostly read at second hand (Harding 1970, Ogino 1973, Li 1992, Gladkikh 2015, and others). Nearly all is of liquid drops, whose works were divided by 0.78, the median ratio of the liquids' measured tensions to the calculated surface energies. On 46 pairs, changes were 0.73 J/m² off, against 0.84 for predicting none, but changes of substrate alone were no better than predicting none, and Fe, Co and Ni on silica came out about 1 J/m² too low. So the least change is supported only for a change of metal. A single contact angle, fitted to all pairs, does better, at 0.60. Pairs that reacted in the laboratory were left out, though some are allowed here, such as Ti on MgO. The angle was not scored, and the height and the barrier are unchecked. Three pairs that were found later, on Y₂O₃ and BaTiO₃, were missed by 0.4 to 0.6 J/m², and leave those figures nearly as they are. Only 16 of the listed crystals were compared, so the rest are unchecked, as are films of Sb, Bi and compounds.", "properties": {"work of adhesion": {"bar": "missed, with an error in a change of 0.73 J/m² where at most 0.45 was allowed, and 73% of signs right where 80% were needed", "least_change_taken_as_resolved": "0.8 J/m²"}}, "failed": {"a work of adhesion's change between two substrates": "an error in a change of 0.68 J/m², against a bar of 0.45 and 0.60 for predicting no change"}}, "known_limit": "The work to part is the strained film's, while the metal's surface energy is the unstrained one. The contact angle, the cap on the work of adhesion and any interface energy therefore mix the two, and may be biased where the strain changes the film's area by over 5%, as it does in this cell. The size of that bias wasn't calculated.", "warnings": ["To fit the cell, the film is strained by over 7% in one direction, far more than a thick film would hold. The work to part is that strained film's, while the metal's surface energy, which sets the contact angle and caps the work of adhesion, is the unstrained one.", "A barrier below about 1 eV may be no barrier at all, since r²SCAN's Fermi level stops near its own conduction edge, which lies up to 0.8 eV below HSE06's."], "caution": "Some of these results are doubtful; see the notes after them.", "work_of_adhesion_J_per_m2": 0.86, "work_to_part_J_per_m2": 0.91, "work_to_part_before_sides_relax_J_per_m2": 1.81, "work_to_part_by_PET_MAD_J_per_m2": 0.78, "given_back_as_sides_relax_J_per_m2": {"film": 0.31, "ceramic": 0.59}, "contact_angle_degrees": 0, "metal_surface_energy_J_per_m2": 0.43, "ceramic_surface_energy_mean_of_both_faces_J_per_m2": 1.63, "first_layer_above_highest_ceramic_atom_angstrom": 1.55, "first_layer_to_nearest_ceramic_atom": {"Sr–O": {"least_angstrom": 2.44, "mean_angstrom": 2.52, "film_atoms": 8, "film_atoms_near_the_least": 8, "near_means_within_angstrom": 0.35}, "Sr–Sr": {"least_angstrom": 3.37, "mean_angstrom": 3.69, "film_atoms": 8, "film_atoms_near_the_least": 3, "near_means_within_angstrom": 0.35}, "Sr–Hf": {"least_angstrom": 3.42, "mean_angstrom": 3.7, "film_atoms": 8, "film_atoms_near_the_least": 6, "near_means_within_angstrom": 0.35}}, "in_the_top_angstrom_of_a_cell_of_the_bare_face": "4 O, 2 Sr and 2 Hf", "area_angstrom2": 141.2, "film_principal_strains": [0.0956, 0.0109], "angle_as_laid_between_film_shortest_in_plane_bond_and_face_shortest_repeat_degrees": 0.0, "k_mesh": [3, 2, 1], "electron_barrier_with_HSE06_edges_eV": 0.85, "ceramic_HSE06_gap_on_its_mesh_eV": 5.88, "barrier_range_over_the_middle_atoms_eV": 0.51, "barrier_definition": "The bulk's HSE06 conduction edge, lined up on the electrostatic potential at the slab's middle atoms, less the slab's r²SCAN+rVV10 Fermi level. The range is the span of those atoms' line-ups. That span is between single sites of a thin, relaxed slab, and isn't the mean's error. In 173 test designs the innermost atoms alone moved the mean by at most about 0.25 eV.", "bulk_HSE06_and_r2SCAN_edges_seconds_on_16_CPUs": 79, "crystals": ["SrHfO₃ is indexed in Pnma, with a = 5.781 Å, b = 8.139 Å, c = 5.754 Å, as DFT relaxed it. It started from the Materials Project's entry mp-3378, which PET-MAD relaxed first."], "structure_relaxed_by_PET_MAD": {"cell_angstrom": [[0.0, 8.139, 0.0], [-17.343, 0.0, 0.0], [0.0, 0.0, 33.918]], "elements": ["O", "O", "O", "O", "O", "O", "O", "O", "O", "Sr", "Sr", "Sr", "Hf", "Hf", "Hf", "Hf", "Hf", "Hf", "Sr", "Sr", "Sr", "O", "O", "O", "O", "O", "O", "O", "O", "O", "O", "O", "O", "O", "O", "O", "O", "O", "O", "Sr", "Sr", "Sr", "Hf", "Hf", "Hf", "Hf", "Hf", "Hf", "Sr", "Sr", "Sr", "O", "O", "O", "O", "O", "O", "O", "O", "O", "O", "O", "O", "O", "O", "O", "O", "O", "O", "Sr", "Sr", "Sr", "Hf", "Hf", "Hf", "Hf", "Hf", "Hf", "Sr", "Sr", "Sr", "O", "O", "O", "O", "O", "O", "O", "O", "O", "O", "O", "O", "O", "O", "O", "O", "O", "O", "Sr", "Sr", "Sr", "Hf", "Hf", "Hf", "Hf", "Hf", "Hf", "Sr", "Sr", "Sr", "O", "O", "O", "O", "O", "O", "O", "O", "O", "Sr", "Sr", "Sr", "Sr", "Sr", "Sr", "Sr", "Sr", "Sr", "Sr", "Sr", "Sr", "Sr", "Sr", "Sr", "Sr", "Sr", "Sr", "Sr", "Sr", "Sr", "Sr", "Sr", "Sr", "Sr", "Sr", "Sr", "Sr", "Sr", "Sr", "Sr", "Sr"], "positions_angstrom": [[-7.68, 8.093, 5.5], [-1.899, 8.093, 5.5], [-13.461, 8.093, 5.5], [-7.68, 4.115, 5.5], [-1.899, 4.115, 5.5], [-13.461, 4.115, 5.5], [-5.58, 2.034, 6.038], [-17.142, 2.034, 6.038], [-11.361, 2.034, 6.038], [-8.831, 6.104, 6.349], [-3.05, 6.104, 6.349], [-14.612, 6.104, 6.349], [-11.804, 0.048, 6.476], [-6.022, 0.048, 6.476], [-0.242, 0.048, 6.476], [-11.804, 4.021, 6.476], [-6.023, 4.021, 6.476], [-0.242, 4.021, 6.476], [-8.813, 2.035, 6.189], [-3.032, 2.035, 6.189], [-14.594, 2.035, 6.189], [-11.417, 6.104, 6.472], [-5.636, 6.104, 6.472], [-17.198, 6.104, 6.472], [-9.907, 3.899, 7.608], [-4.126, 3.899, 7.608], [-15.688, 3.899, 7.608], [-9.907, 0.17, 7.608], [-4.126, 0.17, 7.608], [-15.688, 0.17, 7.608], [-6.919, 0.25, 8.194], [-1.138, 0.25, 8.194], [-12.7, 0.25, 8.194], [-6.919, 3.819, 8.194], [-1.138, 3.819, 8.194], [-12.7, 3.819, 8.194], [-8.516, 6.104, 8.876], [-2.735, 6.104, 8.876], [-14.297, 6.104, 8.876], [-11.401, 2.034, 9.342], [-5.62, 2.034, 9.342], [-17.182, 2.034, 9.342], [-8.727, 8.123, 9.261], [-2.946, 8.123, 9.261], [-14.508, 8.123, 9.261], [-8.727, 4.086, 9.261], [-2.946, 4.086, 9.261], [-14.508, 4.086, 9.261], [-5.932, 6.104, 9.324], [-0.151, 6.104, 9.324], [-11.713, 6.104, 9.324], [-8.772, 2.035, 9.632], [-2.991, 2.035, 9.632], [-14.554, 2.035, 9.632], [-10.305, 4.371, 10.546], [-4.524, 4.371, 10.546], [-16.086, 4.371, 10.546], [-10.305, 7.838, 10.546], [-4.524, 7.838, 10.546], [-16.086, 7.838, 10.546], [-7.444, 7.877, 11.003], [-1.662, 7.894, 11.003], [-13.233, 7.864, 11.021], [-7.454, 4.33, 11.006], [-1.662, 4.316, 11.018], [-13.225, 4.33, 11.018], [-5.934, 2.039, 11.938], [-0.078, 2.039, 11.911], [-11.687, 2.027, 11.908], [-8.828, 6.105, 12.128], [-3.028, 6.122, 12.127], [-14.619, 6.086, 12.162], [-11.605, 8.113, 12.193], [-5.777, 8.113, 12.174], [-0.026, 8.118, 12.2], [-11.594, 4.083, 12.202], [-5.809, 4.104, 12.168], [-0.006, 4.09, 12.201], [-8.571, 2.033, 12.064], [-2.743, 2.012, 12.104], [-14.368, 2.045, 12.106], [-11.357, 6.102, 12.579], [-5.581, 6.102, 12.541], [-17.179, 6.107, 12.58], [-9.87, 3.709, 13.451], [-4.108, 3.701, 13.404], [-15.624, 3.773, 13.417], [-9.891, 0.356, 13.428], [-4.084, 0.339, 13.417], [-15.657, 0.309, 13.439], [-6.904, 0.052, 13.921], [-1.141, 0.157, 13.926], [-12.711, 0.064, 13.992], [-6.916, 4.026, 13.944], [-1.131, 3.962, 13.977], [-12.668, 3.96, 13.96], [-8.824, 6.104, 14.799], [-2.973, 6.105, 14.67], [-14.567, 6.102, 14.811], [-11.566, 1.994, 15.115], [-5.728, 2.002, 14.895], [0.013, 2.08, 15.079], [-8.69, 0.045, 14.968], [-2.901, 0.01, 15.078], [-14.539, 0.006, 15.042], [-8.692, 4.029, 15.01], [-2.978, 4.058, 14.977], [-14.457, 4.041, 15.081], [-5.789, 6.144, 15.039], [-0.029, 6.034, 15.093], [-11.551, 6.145, 15.085], [-8.27, 2.04, 15.432], [-2.701, 2.065, 15.464], [-14.24, 2.002, 15.424], [-10.047, 4.064, 16.552], [-4.36, 4.192, 16.407], [-15.964, 4.091, 16.377], [-9.983, 8.148, 16.47], [-4.435, 8.08, 16.338], [-15.974, 8.068, 16.532], [-11.73, 12.233, 18.345], [-8.777, 10.088, 17.866], [-14.95, 14.154, 17.896], [-14.91, 10.202, 17.886], [-21.317, 14.272, 17.94], [-17.868, 8.06, 18.306], [-26.276, 14.358, 17.771], [-21.185, 10.195, 17.79], [-11.75, 8.134, 20.649], [-9.424, 12.171, 21.608], [-15.893, 8.083, 21.673], [-13.893, 12.155, 21.666], [-20.279, 8.092, 21.605], [-18.116, 12.141, 20.654], [-24.484, 8.006, 21.283], [-22.511, 12.075, 21.456], [-11.606, 10.616, 24.916], [-9.438, 6.546, 24.916], [-15.942, 10.616, 24.916], [-13.774, 6.546, 24.916], [-20.277, 10.616, 24.916], [-18.11, 6.546, 24.916], [-24.613, 10.616, 24.916], [-22.445, 6.546, 24.916], [-11.606, 13.329, 28.418], [-9.438, 9.259, 28.418], [-15.942, 13.329, 28.418], [-13.774, 9.259, 28.418], [-20.277, 13.329, 28.418], [-18.11, 9.259, 28.418], [-24.613, 13.329, 28.418], [-22.445, 9.259, 28.418]]}, "structure_relaxed_by_DFT": {"cell_angstrom": [[0.0, 8.139, 0.0], [-17.343, 0.0, 0.0], [0.0, 0.0, 33.918]], "elements": ["O", "O", "O", "O", "O", "O", "O", "O", "O", "Sr", "Sr", "Sr", "Hf", "Hf", "Hf", "Hf", "Hf", "Hf", "Sr", "Sr", "Sr", "O", "O", "O", "O", "O", "O", "O", "O", "O", "O", "O", "O", "O", "O", "O", "O", "O", "O", "Sr", "Sr", "Sr", "Hf", "Hf", "Hf", "Hf", "Hf", "Hf", "Sr", "Sr", "Sr", "O", "O", "O", "O", "O", "O", "O", "O", "O", "O", "O", "O", "O", "O", "O", "O", "O", "O", "Sr", "Sr", "Sr", "Hf", "Hf", "Hf", "Hf", "Hf", "Hf", "Sr", "Sr", "Sr", "O", "O", "O", "O", "O", "O", "O", "O", "O", "O", "O", "O", "O", "O", "O", "O", "O", "O", "Sr", "Sr", "Sr", "Hf", "Hf", "Hf", "Hf", "Hf", "Hf", "Sr", "Sr", "Sr", "O", "O", "O", "O", "O", "O", "O", "O", "O", "Sr", "Sr", "Sr", "Sr", "Sr", "Sr", "Sr", "Sr", "Sr", "Sr", "Sr", "Sr", "Sr", "Sr", "Sr", "Sr", "Sr", "Sr", "Sr", "Sr", "Sr", "Sr", "Sr", "Sr", "Sr", "Sr", "Sr", "Sr", "Sr", "Sr", "Sr", "Sr"], "positions_angstrom": [[-7.68, 8.093, 5.5], [-1.899, 8.093, 5.5], [-13.461, 8.093, 5.5], [-7.68, 4.115, 5.5], [-1.899, 4.115, 5.5], [-13.461, 4.115, 5.5], [-5.58, 2.034, 6.038], [-17.142, 2.034, 6.038], [-11.361, 2.034, 6.038], [-8.831, 6.104, 6.349], [-3.05, 6.104, 6.349], [-14.612, 6.104, 6.349], [-11.804, 0.048, 6.476], [-6.022, 0.048, 6.476], [-0.242, 0.048, 6.476], [-11.804, 4.021, 6.476], [-6.023, 4.021, 6.476], [-0.242, 4.021, 6.476], [-8.813, 2.035, 6.189], [-3.032, 2.035, 6.189], [-14.594, 2.035, 6.189], [-11.417, 6.104, 6.472], [-5.636, 6.104, 6.472], [-17.198, 6.104, 6.472], [-9.907, 3.899, 7.608], [-4.126, 3.899, 7.608], [-15.688, 3.899, 7.608], [-9.907, 0.17, 7.608], [-4.126, 0.17, 7.608], [-15.688, 0.17, 7.608], [-6.919, 0.25, 8.194], [-1.138, 0.25, 8.194], [-12.7, 0.25, 8.194], [-6.919, 3.819, 8.194], [-1.138, 3.819, 8.194], [-12.7, 3.819, 8.194], [-8.516, 6.104, 8.876], [-2.735, 6.104, 8.876], [-14.297, 6.104, 8.876], [-11.401, 2.034, 9.342], [-5.62, 2.034, 9.342], [-17.182, 2.034, 9.342], [-8.727, 8.123, 9.261], [-2.946, 8.123, 9.261], [-14.508, 8.123, 9.261], [-8.727, 4.086, 9.261], [-2.946, 4.086, 9.261], [-14.508, 4.086, 9.261], [-5.932, 6.104, 9.324], [-0.151, 6.104, 9.324], [-11.713, 6.104, 9.324], [-8.772, 2.035, 9.632], [-2.991, 2.035, 9.632], [-14.554, 2.035, 9.632], [-10.305, 4.371, 10.546], [-4.524, 4.371, 10.546], [-16.086, 4.371, 10.546], [-10.305, 7.838, 10.546], [-4.524, 7.838, 10.546], [-16.086, 7.838, 10.546], [-7.438, 7.866, 10.942], [-1.656, 7.881, 10.944], [-13.222, 7.862, 10.959], [-7.444, 4.352, 10.946], [-1.658, 4.329, 10.958], [-13.214, 4.341, 10.958], [-5.892, 2.044, 11.823], [-0.052, 2.042, 11.803], [-11.619, 2.024, 11.798], [-8.859, 6.106, 12.127], [-3.047, 6.122, 12.108], [-14.624, 6.097, 12.144], [-11.617, 8.13, 12.21], [-5.8, 8.135, 12.173], [-0.038, 8.14, 12.206], [-11.608, 4.064, 12.223], [-5.828, 4.089, 12.175], [-0.019, 4.074, 12.198], [-8.568, 2.038, 12.114], [-2.731, 2.024, 12.158], [-14.326, 2.025, 12.168], [-11.473, 6.1, 12.61], [-5.664, 6.108, 12.538], [-17.273, 6.108, 12.559], [-9.846, 3.819, 13.363], [-4.102, 3.793, 13.354], [-15.615, 3.839, 13.321], [-9.867, 0.263, 13.344], [-4.086, 0.296, 13.346], [-15.649, 0.214, 13.37], [-6.955, 0.214, 13.847], [-1.194, 0.324, 13.851], [-12.781, 0.25, 13.906], [-6.974, 3.872, 13.872], [-1.16, 3.841, 13.918], [-12.743, 3.72, 13.873], [-8.549, 6.103, 14.744], [-2.767, 6.122, 14.621], [-14.33, 6.094, 14.749], [-11.669, 1.928, 15.344], [-5.797, 2.01, 15.028], [-0.072, 2.103, 15.251], [-8.74, 0.026, 14.971], [-2.962, 0.008, 15.04], [-14.598, -0.026, 15.049], [-8.765, 4.06, 15.011], [-3.011, 4.102, 14.979], [-14.513, 4.041, 15.021], [-5.922, 6.131, 15.018], [-0.138, 6.038, 15.069], [-11.672, 6.181, 15.182], [-8.552, 2.05, 15.412], [-2.92, 2.078, 15.403], [-14.559, 1.993, 15.407], [-10.173, 4.352, 16.431], [-4.426, 4.335, 16.323], [-16.034, 4.295, 16.258], [-10.107, 7.92, 16.352], [-4.511, 7.974, 16.244], [-16.072, 7.849, 16.436], [-11.635, 12.277, 18.378], [-8.519, 10.048, 17.932], [-14.972, 14.081, 17.839], [-14.856, 10.2, 17.905], [-21.627, 14.344, 17.966], [-17.902, 7.929, 18.312], [-26.201, 14.39, 17.797], [-21.143, 10.269, 17.778], [-11.676, 8.177, 20.645], [-9.436, 12.148, 21.647], [-15.858, 8.062, 21.665], [-13.951, 12.17, 21.658], [-20.303, 8.077, 21.628], [-18.189, 12.098, 20.621], [-24.551, 8.028, 21.394], [-22.569, 12.063, 21.453], [-11.624, 10.602, 24.93], [-9.456, 6.532, 24.93], [-15.96, 10.602, 24.93], [-13.792, 6.532, 24.93], [-20.296, 10.602, 24.93], [-18.128, 6.532, 24.93], [-24.631, 10.602, 24.93], [-22.463, 6.532, 24.93], [-11.624, 13.315, 28.432], [-9.456, 9.245, 28.432], [-15.96, 13.315, 28.432], [-13.792, 9.245, 28.432], [-20.296, 13.315, 28.432], [-18.128, 9.245, 28.432], [-24.631, 13.315, 28.432], [-22.463, 9.245, 28.432]]}, "work_of_adhesion_is_capped": "The calculated work to part is larger than the metal's own work of cohesion, so the work of adhesion is the latter. The work to part is the interface's, and a margin of under about 0.1 J/m² doesn't settle which would break first.", "notes_on_the_results": {"warnings": ["The first layer's atoms have moved sideways against one another by 1.4 Å in rms, so that layer has turned or rearranged under the rest of the film, and the results are for that structure. In PET-MAD this placing takes 0.78 J/m² to part, against a median of 0.75 for all 16.", "The ceramic's top, from which the height is taken, is at its highest O, and 0.46 Å above the bare face's. Of the atoms in its outer 1 Å, 6 of 12 O have risen by 0.27 to 0.46 Å, 3 of 12 O have sunk by 0.24 to 0.37 Å and 2 of 6 Sr have sunk by 0.10 to 0.27 Å. The rest have kept their heights within 0.1 Å."]}, "run_times": ["search of a film's placings with PET-MAD (152 atoms): 156 s on 16 vCPUs (Intel Xeon).", "r²SCAN+rVV10 relaxation of a slab, 6 runs (32 to 152 atoms): 62 to 2,121 s each on 16 vCPUs (AMD EPYC).", "r²SCAN+rVV10 levels of a slab (152 atoms): 426 s on 16 vCPUs (Intel Xeon)."]}